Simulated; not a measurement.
{"formula": "UBC", "space_group": "Cmcm", "property": "phonon-limited electrical resistivity", "method": {"name": "An attempt at harmonic phonons and their coupling to each spin's electrons by linear response in PBEsol, without spin–orbit coupling", "program": "dft", "known_error": "It leaves out magnons and disorder of the spins, and in our tests it gave 0.24 to 0.79 times the measured resistivities of seven magnets that are ordered at 300 K, and Fe's current a polarisation of 21%, against 77% measured in a film (arXiv:2412.20531), but no crystal in those tests has f electrons among its bands."}, "notes": ["It's in PBEsol since we don't run r²SCAN's linear response on magnets.", "The remaining notes are on the crystal's structure and ground state.", "A partly filled 5f shell has several states in r²SCAN, and a calculation can end in one that is up to 0.1 eV per atom above the lowest, with another gap and another ranking of the magnetic orders. In our tests, r²SCAN's volumes for metals with moments on uranium ran from 4% too small to 7% too large. In our tests against measurement, r²SCAN bound uranium's carbides too weakly, by 0.05 to 0.3 eV per atom, and most where they have least carbon.", "DFT can miss strong correlation in the 5f bands of uranium, so the real states at the Fermi level may be quite different.", "r²SCAN can give a metal moments that are too large, or that the real one lacks, and can choose the wrong order."], "caution": "The crystal's structure or ground state is in some doubt; see the notes after the results.", "structure": {"cell": {"a": 3.658, "b": 12.001, "c": 3.321}, "sites": [["U", "4c", 0, 0.1385, 0.25], ["B", "4c", 0, 0.4649, 0.25], ["C", "4c", 0, 0.3342, 0.25]], "relaxed_in": "r²SCAN", "starting_structure": "a calculated one from the Materials Project"}, "values": {"resistivity_300K_microohm_cm": null}, "ground_state": {"method": "r²SCAN", "program": "dft", "energy_above_hull_meV_per_atom": 0, "magnetic_order": "antiferromagnetic"}, "notes_on_the_results": {"notes": ["No value is given. PBEsol loses its moments, so the response would be of another state than the ground state's. Either state may be the real one. PBEsol treats the f electrons of U as ordinary band electrons, which is wrong where they are nearly localised.", "The remaining notes are on the crystal's structure and ground state.", "The ground state's moments on uranium are the spins alone, without the orbital moments that spin–orbit coupling brings. The real moments on uranium, and their order, may be quite different, and in many such metals they vanish."]}, "run_times": {"this_property": ["PBEsol single point, 2 runs (12 atoms): 9 s (60 k-points, spin-polarised) and 29 s (600 k-points) on 4 vCPUs (Intel Xeon).", "PBEsol single point (12 atoms, 600 k-points, spin-polarised): 12 s on 16 vCPUs (Intel Xeon).", "PBEsol relaxation (12 atoms, 240 k-points, 7 steps): 23 s on 16 vCPUs (Intel Xeon).", "Together these used 12 vCPU-minutes."]}}